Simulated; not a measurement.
{"formula": "BaMoO3(SeO3)", "space_group": "P2_1/c", "property": "Bader charges", "method": {"name": "r²SCAN, with Bader's analysis of the density", "program": "our DFT code", "known_error": "In our tests on over 100 crystals, our DFT code's and VASP's mean charges of an element differed by 0.01 e in the median, and by about 0.3 e at most, in perchlorates, where our DFT code's match a calculation with all the electrons."}, "notes": ["Sites are numbered by element in the order of the structure's list, and are given only where an element's atoms differ by 0.05 e or more.", "A Bader charge is not an oxidation state: in a salt it's usually smaller, and in an alloy it also counts how the atoms share the space.", "Our own script averages the atoms' charges, and gives any maximum of the density on a bond between two like atoms of a non-metal or metalloid to those atoms.", "The remaining notes are on the crystal's structure and ground state.", "In a wide-gap oxide of Ti, V, Nb, Ta, Mo or W, the gap in r²SCAN is typically 0 to 15% below the measured edge of absorption, by our tests."], "structure": {"cell": {"a": 6.274, "b": 10.217, "c": 8.399, "beta": 95.21}, "sites": [["Ba", "4e", 0.2335, 0.1906, 0.0124], ["Mo", "4e", 0.2731, 0.5793, 0.2319], ["Se", "4e", 0.2084, 0.6025, 0.8243], ["O", "4e", 0.0611, 0.0173, 0.2254], ["O", "4e", 0.0834, 0.7388, 0.7409], ["O", "4e", 0.1058, 0.6137, 0.0043], ["O", "4e", 0.3114, 0.088, 0.6982], ["O", "4e", 0.3163, 0.5894, 0.4414], ["O", "4e", 0.4927, 0.153, 0.3258]], "relaxed_in": "r²SCAN", "starting_structure": "a calculated one from the Materials Project"}, "values": {"mean_charges_e": {"Ba": 1.71, "Mo": 2.77, "Se": 2.1, "O": -1.1}, "charges_of_unlike_sites_e": {"O1": -1.18, "O2": -1.18, "O3": -1.15, "O4": -1.02, "O5": -1.01, "O6": -1.03}, "mean_basin_volumes_Å3": {"Ba": 24.2, "Mo": 9.1, "Se": 14.7, "O": 14.3}}, "ground_state": {"method": "r²SCAN", "program": "our DFT code", "energy_above_hull_meV_per_atom": 0, "magnetic_order": "none"}, "run_times": {"this_property": ["Our DFT code, r²SCAN single point with Bader charges (36 atoms, 72 k-points): 18 s on 16 vCPUs (AMD EPYC)."]}}